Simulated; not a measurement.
{"formula": "Ca3Te2", "space_group": "R-3m", "property": "relaxed structure and formation energy", "method": {"name": "r²SCAN+rVV10", "program": "dft", "known_error": "On layered crystals in our tests, it missed measured formation enthalpies by 0.08 eV per atom and volumes by 1.9% on average. Its competing phases and elements may have used any of our builds. Put on one zero, their energies agreed within 0.13 meV per atom in nine of ten, but about one magnetic run in fifty ended in another state."}, "notes": ["A learned potential took the relaxation's first steps, and DFT finished it. No distortion of lower symmetry was looked for, except any that an order of spins or orbitals brings, so the crystal may be unstable against one.", "The values with spin–orbit coupling rest on a further run, with no atom moved. All the others leave it out.", "The hull is built from a list of measured and predicted phases of these elements, in the same method. Most of those were relaxed by a learned potential and then loosely by DFT, which in a few left the potential's cell as it was.", "The states at the Fermi level are averaged over about 0.1 eV.", "A label such as Ca1 counts that element's sites, in the structure's order.", "The formation energy is relative to fcc Ca and trigonal Te.", "Our list of phases has no other structure of this formula, so none was compared."], "caution": "Some of these results are doubtful; see the notes after them.", "structure": {"cell": {"a": 4.385, "c": 32.318}, "sites": [["Ca", "3a", 0, 0, 0], ["Ca", "6c", 0, 0, 0.2171], ["Te", "6c", 0, 0, 0.3913]], "relaxed_in": "r²SCAN+rVV10", "before_relaxation": {"source": "a calculated one from the Alexandria database", "space_group": "R-3m", "cell": {"a": 4.409, "c": 32.433}, "sites": [["Ca", "3a", 0, 0, 0], ["Ca", "6c", 0, 0, 0.2167], ["Te", "6c", 0, 0, 0.3917]]}}, "values": {"formation_energy_eV_per_atom": -1.44, "energy_above_hull_meV_per_atom": 101, "cohesive_energy_eV_per_atom": 3.77, "band_gap_eV": 0.0, "states_at_fermi_level_per_eV_per_atom": 0.25, "unenhanced_sommerfeld_coefficient_mJ_per_K2_per_mol_of_atoms": 0.58, "density_g_per_cm3": 3.48, "volume_Å3_per_atom": 35.88, "magnetic_order": "none", "formation_energy_with_spin_orbit_eV_per_atom": -1.433, "band_gap_with_spin_orbit_eV": 0.0, "states_at_fermi_level_with_spin_orbit_per_eV_per_atom": 0.25, "dimensions_of_bonding": 2, "is_polar": false, "nearest_neighbours_Å": {"Ca–Te": 3.15}, "neighbours": {"Ca1": "6 Te at 3.15 Å [CaTe₆ octahedron]", "Ca2": "3 Te at 3.15 Å [CaTe₃, with angles of 88°]", "Te": "6 Ca at 3.15 Å"}, "lowest_mixture_of_other_formulas": [{"formula": "CaTe", "space_group": "Fm-3m", "share_of_atoms": 0.8, "formation_energy_eV_per_atom": -1.927, "structure_is_from": "the Materials Project"}, {"formula": "Ca", "share_of_atoms": 0.2}], "energy_above_that_mixture_meV_per_atom": 101}, "notes_on_the_results": {"notes": ["Through its 6 Te, Ca1 shares edges with 12 Ca, and corners with 6 Ca (Ca–Te–Ca 180°). Through its 3 Te, Ca2 shares edges with 3 Ca, and corners with 9 Ca (Ca–Te–Ca 88 to 180°).", "The strongest bonds, judged by their lengths, form layers, and the shortest contact between those is Ca–Ca at 4.13 Å.", "No moments survive from a start with parallel spins. The first, coarse run had moments, which died in the relaxation.", "It has no gap, as the valence and conduction bands overlap, by at least 0.34 eV.", "With spin–orbit coupling it has no gap, as the valence and conduction bands overlap by at least 0.34 eV. Without it there is none, as they overlap by at least 0.34 eV. The two overlaps come from different k-points, so a change in them needn't all be the coupling's.", "The Ca–Ca contact of 4.13 Å isn't counted as a bond, but is at most 5% longer than the bonds in Ca metal, so the crystal's bonding may well be three-dimensional after all."]}, "run_times": {"relaxation_and_ground_state": ["The learned potential PET-MAD, first guess at the structure, which DFT may not use (5 atoms): 13 s on 4 vCPUs (AMD EPYC).", "r²SCAN+rVV10 single point, 3 runs (5 atoms): from 7 s (242 k-points, light settings) to 11 s (242 k-points, spin-polarised, light settings) on 4 vCPUs, summing to 28 s.", "r²SCAN+rVV10 relaxation, 3 runs (5 atoms): from 6 s (578 k-points, 3 steps) to 16 s (338 k-points, spin-polarised, 6 steps) on 16 vCPUs, summing to 36 s.", "r²SCAN+rVV10 single point with band energies, 2 runs (5 atoms, 338 k-points): 7 s (bands at 144 k-points) and 13 s (bands at 526 k-points) on 16 vCPUs (Intel Xeon).", "r²SCAN+rVV10 single point with band energies, 2 runs (5 atoms, 338 k-points): 7 s (bands at 8 k-points) and 11 s (bands at 13 k-points) on 4 vCPUs.", "r²SCAN+rVV10 single point with density of states (5 atoms, 121 k-points, 968-point k-mesh for the density of states): 12 s on 4 vCPUs (Intel Xeon).", "r²SCAN+rVV10+SOC single point with density of states (5 atoms, 121 k-points, 968-point k-mesh for the density of states): 16 s on 16 vCPUs (AMD EPYC).", "r²SCAN+rVV10+SOC single point with band energies (5 atoms, 121 k-points, bands at 8 k-points): 4 s on 16 vCPUs (AMD EPYC).", "Together these used 25 vCPU-minutes."]}}